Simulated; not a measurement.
{"formula": "ScNbFeRu", "space_group": "P4mm", "property": "magnetic ground state among collinear orders", "method": {"name": "r²SCAN", "program": "dft", "known_error": "On metals of V to Ni other than oxides and halides in our tests, it told rightly whether a magnet has a net moment or is an antiferromagnet in 82 of 96, made strong magnets' net moments 14% too large on average, and gave moments to 13 of 22 that have no magnetic order. Its competing phases and elements may have used any of our builds. Put on one zero, their energies agreed within 0.13 meV per atom in nine of ten, but about one magnetic run in fifty ended in another state."}, "notes": ["The moments are spins alone, and a site's is that within a sphere whose radius is about 0.4 of its atom's shortest bond.", "r²SCAN puts the magnetic metals Cr, Fe and Co too low in energy beside many of their compounds, so one that has been made can seem unstable, most of all where that element is among its competing phases.", "Plain r²SCAN's moments in the antiferromagnetic metals that we tested were about right where the measured ones are large, but 1 to 2 μB too high where those are about 2 μB or less. Plain r²SCAN also gives moments, small or large, to many metals that have no magnetic order."], "caution": "Some of these results are doubtful; see the notes after them.", "structure": {"cell": {"a": 3.135, "c": 6.309}, "sites": [["Sc", "1a", 0, 0, 0], ["Nb", "1a", 0, 0, 0.4871], ["Fe", "1b", 0.5, 0.5, 0.2668], ["Ru", "1b", 0.5, 0.5, 0.7333]], "relaxed_in": "r²SCAN", "starting_structure": "a calculated one from the Alexandria database"}, "values": {"magnetic_order": "antiferromagnetic", "kind_of_order_is_decided_in_this_method": false, "net_moment_μB_per_formula_unit": 0.0, "site_moments_μB": {"Sc": [0.17, -0.17], "Nb": [0.29, -0.29, 0.23, -0.23], "Fe": [1.28, -1.28], "Ru": [0.06, -0.06]}, "list_of_orders": [{"order": "the ground state's order (spins opposed in none of the Fe–Fe pairs at 3.13 Å and half at 6.32 Å)", "energy_meV_per_magnetic_atom": -1.3}, {"order": "spins opposed in none of the Fe–Fe pairs at 3.13 Å and all at 6.32 Å", "energy_meV_per_magnetic_atom": -1.0}, {"order": "parallel spins on Fe", "energy_meV_per_magnetic_atom": 0}, {"order": "spins opposed in half of the Fe–Fe pairs at 3.13 Å and none at 6.32 Å", "energy_meV_per_magnetic_atom": 12.7}, {"order": "spins opposed in all of the Fe–Fe pairs at 3.13 Å and none at 6.32 Å", "energy_meV_per_magnetic_atom": 77}]}, "ground_state": {"method": "r²SCAN", "program": "dft", "energy_above_hull_meV_per_atom": 98}, "notes_on_the_results": {"notes": ["By their coarse meshes of k-points, the list's energies can be several meV off.", "The magnetic order is undecided, since the lowest states are too close to rank with confidence. One of them has a net moment of 0.3 μB per formula unit, and the values are for another. Spins are parallel out to 6.27 Å, and opposed in half of the Fe–Fe pairs at 6.31 Å and in none at 7.01 Å. The spins form (001) layers 6.3 Å apart, two up and two down.", "This is the lowest state found from 14 collinear starts. The list's distances and energies, per Fe, are from rougher runs with fewer k-points, on the structure relaxed from parallel spins. With the two compared states relaxed and with the full k-points, this state lies 3.1 meV per Fe below the state whose large Fe spins are parallel. The list leaves out further states, from +17.2 up."]}}